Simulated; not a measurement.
{"formula": "Ca3Mg2Cu2P4", "space_group": "P-3m1", "property": "band gap under pressure", "method": {"name": "r²SCAN, from cells of slightly less and more volume with the shape and atoms relaxed, at 0 K", "program": "dft", "known_error": "In our tests of r²SCAN on nine mostly stiff crystals without moments, the gap's dE/d ln V was on average 1.0 eV from the measured one and its dE/dP 7 meV per GPa, though a soft crystal's error per GPa can be many times that."}, "caution": "Some of these results are doubtful; see the notes after them.", "structure": {"cell": {"a": 4.104, "c": 14.827}, "sites": [["Ca", "1a", 0, 0, 0], ["Ca", "2c", 0, 0, 0.2617], ["Mg", "2d", "1/3", "2/3", 0.4369], ["Cu", "2d", "1/3", "2/3", 0.8685], ["P", "2d", "1/3", "2/3", 0.1309], ["P", "2d", "1/3", "2/3", 0.6175]], "relaxed_in": "r²SCAN", "starting_structure": "a calculated one, made by putting other elements into a structure from the Materials Project or the Crystallography Open Database and relaxing it with the learned potential PET-OMat"}, "values": {"gap_slope_with_pressure_meV_per_GPa": -18.5, "gap_slope_with_log_volume_eV": 1.28, "least_direct_gap_slope_with_log_volume_eV": -0.13, "hydrostatic_bulk_modulus_GPa": 69.2}, "ground_state": {"method": "r²SCAN", "program": "dft", "energy_above_hull_meV_per_atom": 16, "band_gap_eV": 0.55, "magnetic_order": "none"}, "notes_on_the_results": {"notes": ["With 2% less and more volume (steps of 0.02 in ln V), and the shape and atoms relaxed, the pressure changes by +1.44 and −1.33 GPa, which is a bulk modulus of 69.2 GPa. Each 1% of volume changes a by 0.26% and c by 0.47%.", "The r²SCAN gap changes by −27 meV when squeezed and by +24 meV when stretched, so dE/d ln V is 1.28 eV and dE/dP is −18.5 meV per GPa.", "The least direct gap changes by +1 meV when squeezed and by −4 meV when stretched, so its dE/d ln V is −0.13 eV and its dE/dP is 1.9 meV per GPa. The two sides differ, so that slope is rough.", "A slope of under 1 eV in the volume is within the method's error, so even its sign is unsure.", "The remaining notes are on the crystal's structure and ground state.", "At its size, the gap in r²SCAN is typically 20 to 40% too narrow, by our tests, and can be under half the real one."]}, "run_times": {"this_property": ["r²SCAN relaxation in a fixed cell, 5 runs (11 atoms, 225 k-points): from 6 s (2 steps) to 12 s (4 steps) on 16 vCPUs, summing to 46 s.", "r²SCAN single point with band energies, 3 runs (11 atoms, 144 k-points, bands at 28 k-points): 14 s each on 4 vCPUs (AMD EPYC), summing to 42 s.", "Together these used 15 vCPU-minutes."]}}